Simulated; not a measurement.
{"formula": "Y2Sc3Sn2", "space_group": "C2/m", "property": "orbital make-up of the electronic states", "method": {"name": "r²SCAN, with Löwdin's projections of the states", "program": "our DFT code", "known_error": "In our tests on 61 crystals, our DFT code and VASP agreed within 0.05 eV on a centre and 1 point on a share nine times in ten, but another choice of orbitals often changes a share by 10 to 60% of itself, and typically moves a centre by 0.1 eV, or by 0.3 for an early metal's d and 0.7 for a metal's p."}, "notes": ["Our DFT code projects the states on free atoms' orbitals, made orthogonal by Löwdin's method, and our own script averages over energy, so counts and shares are approximate.", "A shell's centre is the mean energy of the middle 80% of its filled states, over all its element's atoms, and its marks are the means around their 10% and 90% points. Its count includes its share of the bonds, so a formally empty shell has one too.", "Energies are from the Fermi level, and states are counted down to −17 eV. A shell may have gaps between its marks, so its centre is a mean and needn't be a level. Weight in a distant band can pull a mark far out, and the centre too.", "Densities of states are of both spins, and are converged to about 5%, except beside narrow peaks and in dips. Those at the Fermi level are averaged over about 0.1 eV, so beside a steep edge they take in its tail.", "The rest of the states lies in shells that aren't named, such as most elements' outer s, or in no orbital, as between the atoms. Most metals' empty p shells aren't projected on, so their neighbours' counts and shares take in part of that weight.", "The d shells of Y and Sc are wide enough to take in part of the neighbours' states, so their weight in the filled states and at the Fermi level can be too high.", "These states are calculated without spin–orbit coupling, which would split Sn 5p.", "The remaining notes are on the crystal's structure and ground state.", "r²SCAN can give a metal moments that are too large, or that the real one lacks, and can choose the wrong order."], "values": {"filled_shells": {"Y 4d": {"electrons_per_atom": 2.1, "centre_eV": -1.34, "lower_mark_eV": -4.6, "upper_mark_eV": -0.3}, "Sc 3d": {"electrons_per_atom": 1.8, "centre_eV": -1.18, "lower_mark_eV": -3.8, "upper_mark_eV": -0.2}, "Sn 5s": {"electrons_per_atom": 1.4, "centre_eV": -7.66, "lower_mark_eV": -8.3, "upper_mark_eV": -5.7}, "Sn 5p": {"electrons_per_atom": 3.4, "centre_eV": -2.27, "lower_mark_eV": -3.7, "upper_mark_eV": -1.0}}, "states_at_the_fermi_level_per_eV_per_atom": 0.62, "mean_states_per_eV_per_atom_in_ranges_from_the_fermi_level": {"−1.5 to 0 eV": 0.84, "−0.3 to 0 eV": 0.67, "0 to 0.3 eV": 0.67, "0 to 1.5 eV": 1.01}, "shares_at_the_fermi_level_percent": {"Sc 3d": 51, "Y 4d": 33, "Sn 5p": 4, "the rest": 11}, "states_at_the_fermi_level_per_eV_per_atom_of_its_element": {"Y 4d": 0.73, "Sc 3d": 0.74, "Sn 5s": 0.006, "Sn 5p": 0.094}}, "structure": {"cell": {"a": 11.553, "b": 4.282, "c": 8.181, "beta": 111.9}, "sites": [["Y", "4i", 0.363, 0, 0.2129], ["Sc", "2a", 0, 0, 0], ["Sc", "4i", 0.1228, 0, 0.4397], ["Sn", "4i", 0.3383, 0, 0.7913]], "relaxed_in": "r²SCAN", "starting_structure": "a calculated one from the Alexandria database"}, "ground_state": {"method": "r²SCAN", "program": "our DFT code", "energy_above_hull_meV_per_atom": 87, "magnetic_order": "antiferromagnetic"}, "notes_on_the_results": {"notes": ["Within 1.5 eV of the Fermi level the density of states, per eV and atom and averaged over about 0.1 eV, is highest (1.43) at +0.50 eV. Within 1.5 eV of the Fermi level it is lowest (0.51) at −1.20 eV."]}, "run_times": {"this_property": ["Our DFT code, r²SCAN single point with density of states (14 atoms, 324 k-points, 1,536-point k-mesh for the density of states, spin-polarised): 4.0 min on 16 vCPUs (AMD EPYC)."]}}